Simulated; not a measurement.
{"formula": "C24H38Si2", "space_group": "P-1", "property": "band gap", "method": {"name": "HSE06, without phonons or spin–orbit coupling, but for the values that name the coupling", "program": "dft", "known_error": ""}, "notes": ["Coordinates of k are in the reciprocal axes of the conventional cell."], "values": {"band_gap_eV": 3.65, "gap_type": "direct", "valence_top_at": "zone-boundary point k = (0, 0.5, 0)", "conduction_bottom_at": "zone-boundary point k = (0, 0.5, 0)", "least_direct_gap_eV": 3.65, "band_gap_with_spin_orbit_eV": 3.65}, "structure": {"cell": {"a": 6.969, "b": 8.822, "c": 9.309, "alpha": 79.79, "beta": 73.4, "gamma": 78}, "sites": [["Si", "2i", 0.2136, 0.3649, 0.2442], ["C", "2i", 0.0245, 0.5452, 0.2876], ["C", "2i", 0.1529, 0.1999, 0.3961], ["C", "2i", 0.1761, 0.0245, 0.8152], ["C", "2i", 0.1915, 0.3127, 0.0636], ["C", "2i", 0.3216, 0.8807, 0.8585], ["C", "2i", 0.3614, 0.7522, 0.2801], ["C", "2i", 0.3674, 0.7937, 0.6023], ["C", "2i", 0.394, 0.7686, 0.744], ["C", "2i", 0.4268, 0.6215, 0.3921], ["C", "2i", 0.4385, 0.6515, 0.5323], ["C", "2i", 0.4885, 0.3922, 0.2296], ["C", "2i", 0.4865, 0.4668, 0.3631], ["H", "2i", -0.0101, 0.1984, 0.4268], ["H", "2i", 0.0341, 0.5886, 0.3875], ["H", "2i", 0.0422, 0.6393, 0.1937], ["H", "2i", 0.0462, 0.9911, 0.7923], ["H", "2i", 0.037, 0.2887, 0.085], ["H", "2i", 0.1284, 0.4822, 0.6902], ["H", "2i", 0.1194, 0.0985, 0.9056], ["H", "2i", 0.1973, 0.2106, 0.4967], ["H", "2i", 0.2052, 0.81, 0.3226], ["H", "2i", 0.2111, 0.4071, 0.9699], ["H", "2i", 0.2319, 0.0881, 0.3572], ["H", "2i", 0.2505, 0.0949, 0.7138], ["H", "2i", 0.2477, 0.8193, 0.9673], ["H", "2i", 0.2967, 0.2085, 0.0261], ["H", "2i", 0.2974, 0.9029, 0.5506], ["H", "2i", 0.3713, 0.7106, 0.1744], ["H", "2i", 0.4586, 0.8413, 0.2542], ["H", "2i", 0.4512, 0.9173, 0.8803], ["H", "2i", 0.4539, 0.5433, 0.8812]], "relaxed_in": "r²SCAN+rVV10", "starting_structure": "a measured one from the Crystallography Open Database"}, "ground_state": {"method": "r²SCAN+rVV10", "program": "dft", "energy_above_hull_meV_per_atom": 80, "band_gap_eV": 2.99, "magnetic_order": "none"}, "notes_on_the_results": {"notes": ["The valence bands are as high at the zone-boundary point k = (0.5, 0.5, 0), to within 0.01 eV.", "The conduction bands are as low at a point near k = (0.21, 0.38, 0.13), to within 0.01 eV.", "Spin–orbit coupling doesn't change the gap in r²SCAN on this structure, and so is taken not to change HSE06's.", "The remaining notes are on the crystal's structure and ground state.", "Its volume ends 7% smaller than in the measured structure from which it began. The calculation leaves out thermal and zero-point expansion."]}, "run_times": {"this_property": ["HSE06 single point with band energies (64 atoms, 24 k-points, bands at 6 k-points): 45 s on 32 vCPUs (AMD EPYC).", "r²SCAN single point, 2 runs (64 atoms): 13 s (24 k-points) and 21 s (84 k-points) on 16 vCPUs (AMD EPYC).", "r²SCAN single point with band energies, 2 runs (64 atoms, 24 k-points): 16 s (bands at 77 k-points) and 18 s (bands at 57 k-points) on 16 vCPUs (AMD EPYC).", "r²SCAN+SOC single point with band energies (64 atoms, 24 k-points, with a search for the band edges over many further k-points): 20 s on 16 vCPUs (AMD EPYC).", "Together these used 47 vCPU-minutes.", "Of these, the runs added for a study of the band edges with spin–orbit coupling (methods run: r²SCAN, r²SCAN+SOC) used 23 vCPU-minutes.", "A calculation may also rest on runs that weren't added for it."]}}